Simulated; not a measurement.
{"material": "amorphous Sn₈₀Ge₂₀ oxide", "nominal_atomic_percent": {"Ge": 6.67, "O": 66.67, "Sn": 26.67}, "how_its_cells_were_made": "The learned potential PET-MAD-S 1.6 cooled 6 melts of about 102 atoms (starting temperature 3300 to 3800 K) at 72 to 84 K/ps, with its pressure corrected to DFT's, to 45% of their starting temperature, and then to 300 K in a few ps. VASP, in r²SCAN+rVV10 without spin, then relaxed each glass's atoms and volume at 0 K. Springs kept the hot anions from pairing. So fast a quench leaves more disorder than a real glass has, and the composition may really crystallise or unmix.", "cell": "Number 1 of 6. One cell's values scatter about the glass's.", "atoms_in_the_cell": {"Ge": 7, "O": 68, "Sn": 27}, "structure": {"method": "A learned potential's quench, last relaxed in r²SCAN+rVV10 by our DFT code.", "cubic_cell_side_angstrom": 10.888, "positions_angstrom": {"Ge": [[4.01, 4.6, 3.03], [9.75, 1.89, 7.99], [6.54, 2.44, 5.39], [3.85, 9.55, 3.07], [4.5, 0.94, 6.52], [4.69, 4.88, 10.22], [8.74, 9.02, 9.08]], "O": [[1.53, 9.08, 6.42], [3.72, 0.79, 10.15], [8.63, 0.78, 2.63], [0.76, 5.17, 2.75], [0.05, 1.75, 9.29], [10.36, 0.65, 6.83], [3.21, 8.37, 4.22], [10.79, 2.53, 2.51], [8.09, 3.86, 2.13], [7.62, 9.65, 7.75], [0.47, 0.06, 4.39], [3.34, 3.14, 2.34], [9.81, 9.25, 2.53], [7.66, 10.0, 4.42], [8.43, 1.86, 5.37], [3.65, 2.15, 7.6], [6.94, 4.06, 6.06], [7.79, 6.02, 7.5], [5.62, 4.99, 3.49], [9.67, 3.63, 7.65], [0.15, 0.15, 1.03], [8.16, 6.16, 4.53], [0.16, 4.05, 10.66], [1.62, 3.67, 7.98], [10.25, 8.64, 8.19], [8.25, 4.15, 10.31], [9.12, 6.45, 1.88], [5.85, 1.43, 1.41], [6.62, 6.3, 0.63], [1.14, 6.58, 0.26], [1.56, 8.19, 2.25], [3.23, 6.11, 2.45], [1.62, 2.42, 5.47], [4.43, 8.54, 1.64], [4.05, 6.45, 10.52], [2.0, 0.17, 8.21], [3.68, 8.26, 8.13], [2.79, 4.51, 4.43], [5.89, 5.26, 8.99], [1.97, 6.63, 5.71], [9.97, 3.87, 4.61], [3.33, 10.85, 5.69], [6.23, 1.98, 9.76], [8.32, 10.51, 9.97], [5.28, 7.32, 5.94], [8.93, 1.7, 0.35], [4.95, 10.76, 7.92], [5.48, 9.57, 10.15], [7.06, 7.75, 2.78], [9.88, 8.82, 10.65], [9.85, 6.18, 9.75], [8.13, 1.27, 7.89], [6.69, 2.27, 3.65], [7.54, 7.87, 9.76], [5.44, 3.96, 0.69], [2.24, 8.89, 10.43], [4.01, 5.12, 7.1], [1.94, 2.1, 0.26], [7.21, 9.92, 1.4], [3.57, 3.55, 9.99], [9.35, 8.86, 5.8], [10.41, 5.83, 6.74], [1.23, 6.71, 8.35], [2.69, 10.66, 2.4], [5.11, 10.44, 3.76], [4.69, 2.56, 5.45], [10.75, 7.42, 4.35], [6.28, 0.84, 6.14]], "Sn": [[8.4, 10.73, 6.16], [6.7, 0.29, 2.96], [8.88, 2.54, 3.47], [1.38, 0.19, 6.17], [6.3, 8.3, 0.69], [4.07, 2.19, 0.69], [3.06, 3.63, 6.35], [3.41, 8.0, 6.24], [7.21, 2.8, 0.41], [7.31, 5.75, 2.59], [0.1, 7.71, 6.4], [5.85, 5.75, 6.93], [1.02, 3.48, 3.86], [0.54, 7.94, 9.74], [8.75, 8.21, 3.93], [1.67, 6.79, 3.73], [8.84, 4.91, 6.02], [7.77, 5.89, 9.64], [3.6, 9.89, 9.21], [9.12, 10.44, 0.97], [0.8, 10.06, 2.69], [10.88, 2.13, 0.46], [10.5, 5.51, 0.98], [2.88, 7.42, 0.87], [2.28, 2.0, 9.13], [6.61, 0.2, 9.03], [0.19, 4.96, 8.56]]}}, "density": {"method": "The volume that VASP's r²SCAN+rVV10 gave after the learned potential's quench.", "known_error": "It was 4% from the measured density (root mean square) in 45 oxide glasses and dense films.", "g_per_cm3": 6.18}, "thermal_conductivity": {"method": "Calculated by the harmonic theory of Allen and Feldman, in r²SCAN+rVV10 without spin, by our plane-wave PAW DFT code. That relaxed the cell's atoms again at its volume, to 0.003 eV/Å, and found its force constants by perturbation theory, at 500 eV and Γ. They were interpolated to 4×4×4 wavevectors, with the long-ranged forces of the Born charges. A mode's diffusivity sums its couplings to the others by the heat flux, and we gave that sum's delta function a Gaussian's standard deviation of 1.1 meV, which is four spacings of the lower half of the modes. The modes have Bose–Einstein statistics, and the structure is frozen at every temperature. Anharmonicity, the long free paths of sound waves, any electrons' heat and a film's interfaces are left out.", "known_error": "It usually reads low, and it failed its check on films. For about 55 bulk oxide glasses at room temperature, it gave a median 0.8 of the measured value, and 0.65 to 1.1 for eight in ten. About a quarter of those were measured as diffusivities, which we multiplied by our own heat capacities. For 19 oxide and nitride films the median was 0.8 too, but that range was 0.5 to 1.6, and it predicted the changes between one laboratory's films no better than assuming none. In–Zn and In–Ga–Zn oxides read 0.45 to 0.75, and no oxide of Hf or Zr could be checked. Other temperatures are nearly unchecked, and the cold values can be much lower still, as Si₃N₄'s was at 100 K.", "at_300_k_w_per_m_k": 0.783, "along_x_y_and_z_at_300_k_w_per_m_k": [0.827, 0.715, 0.807], "by_temperature_w_per_m_k": {"100 K": 0.422, "150 K": 0.567, "200 K": 0.666, "250 K": 0.735, "300 K": 0.783, "400 K": 0.843, "500 K": 0.876, "600 K": 0.896}}, "dielectric_response": {"method": "Perturbation theory in r²SCAN+rVV10 by our DFT code, on a shifted 2×2×2 mesh, with the ions' part from the harmonic modes at Γ. One soft mode can dominate that part in a cell.", "known_error": "These weren't themselves checked against measurements. In 356 oxide cells both constants were a median 2% above those of a method in VASP, whose static constant erred by about 25% against measured oxides. That one was 1.6 to 1.8 times too high for five of nine films with much La or Zr, and only 0.4 to 0.6 of the four highest measured constants, those of Nb₂O₅, SrTa₂O₆, LaLuO₃ and a bismuth borate.", "electronic_dielectric_constant": 4.15, "static_dielectric_constant": 13.3, "mean_born_charges_e": {"Ge": 3.57, "O": -2.03, "Sn": 4.18}}, "run_times": ["r²SCAN+rVV10 relaxation, perturbation theory with a field and Allen–Feldman sums in our DFT code (102 atoms): 730 s on 16 vCPUs (AMD EPYC)."]}